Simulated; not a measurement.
{"formula": "InF4", "space_group": "C2/m", "property": "spin–orbit splittings at the band edges", "method": {"name": "r²SCAN with spin–orbit coupling", "program": "dft", "known_error": "In our tests on 11 semiconductors with no atom heavier than tellurium, r²SCAN's split-off energies were typically 5% under the measured ones (in Carrier and Wei, arXiv:cond-mat/0403409), while its gaps are usually too narrow, and its spin splittings have had only one test against measurement (Sakano et al., arXiv:1205.3005)."}, "notes": ["The bands, and so the gap, were made self-consistent with spin–orbit coupling, with no atom moved.", "The crystal has an inversion, which with time reversal keeps every level twofold, so no band's spins are split.", "Coordinates of k are in the reciprocal axes of the conventional cell.", "The remaining notes are on the crystal's structure and ground state.", "The gap of a halide in r²SCAN+rVV10 is typically 25 to 35% too narrow, by our tests."], "structure": {"cell": {"a": 5.741, "b": 10.033, "c": 5.496, "beta": 99.31}, "sites": [["In", "4g", 0, 0.1667, 0], ["F", "4i", 0.0824, 0, 0.7996], ["F", "4i", 0.3978, 0, 0.5551], ["F", "8j", 0.1675, 0.2995, 0.7914]], "relaxed_in": "r²SCAN+rVV10", "starting_structure": "a calculated one from the Open Quantum Materials Database"}, "values": {"r²SCAN_gap_without_the_coupling_eV": 4.55, "r²SCAN_gap_with_the_coupling_eV": 4.53, "valence_top_at": "Γ", "conduction_bottom_at": "near k = (0.23, 0.02, −0.19)", "valence_spin_splitting_meV": 0, "valence_spin_splitting_coefficient_α_eV_Å": 0, "conduction_spin_splitting_meV": 0, "conduction_spin_splitting_coefficient_α_eV_Å": 0}, "ground_state": {"method": "r²SCAN+rVV10", "program": "dft", "energy_above_hull_meV_per_atom": 114, "magnetic_order": "none"}, "notes_on_the_results": {"notes": ["Without the coupling, neither edge is a threefold level that lies clear of the other bands, so no split-off energy is given."]}, "run_times": {"this_property": ["r²SCAN single point, 2 runs (10 atoms): 6 s (64 k-points) and 11 s (240 k-points) on 4 vCPUs (AMD EPYC).", "r²SCAN single point with band energies (10 atoms, 64 k-points, bands at 136 k-points): 6 s on 16 vCPUs (AMD EPYC).", "r²SCAN single point with band energies (10 atoms, 64 k-points, bands at 16 k-points): 7 s on 4 vCPUs (AMD EPYC).", "r²SCAN+SOC single point with band energies (10 atoms, 64 k-points, with a search for the band edges over many further k-points): 7 s on 16 vCPUs (AMD EPYC).", "Together these used 5.1 vCPU-minutes."]}}